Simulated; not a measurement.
{"formula": "In3AsSe6", "space_group": "P-1", "property": "point defect", "of": {"defect": "interstitial In"}, "method": {"name": "HSE06 supercell at one k-point, with the atoms held where r²SCAN+rVV10 left them after a search in PBEsol, and corrected for its size", "program": "VASP 6.6.1, with our DFT code for the band gap and the permittivities, and pydefect 0.10.1 for the correction", "known_error": "This sort of defect wasn't checked systematically, but donors' levels deeper than 0.1 eV were 0.3 eV from measured ones on average, and anion vacancies' 0.5 eV."}, "notes": ["Charges from +3 to +1 were calculated, in a supercell of 60 atoms whose images lie 12.1 Å apart. There, at one mean-value k-point, away from Γ, VASP relaxed eight defect structures with PBEsol, and then, with r²SCAN+rVV10, the best at each charge that the defect held. A relaxation stops, often at its first step in the second functional, once it is predicted to gain under 4 meV more in the first or 8 meV in the second, and that gain is counted. One that runs out of steps may have up to 50 meV left. The size correction (after Kumagai and Oba) uses a static permittivity of 13.2 to 18.9 by axis.", "Only its likeliest places were calculated, so a lower one may have been missed. Only the nearest neighbours are listed, so longer bonds may be left out."], "caution": "Some of these results are doubtful; see the notes after them.", "values": {"host_band_gap_eV": 1.41, "stable_charges": null, "transition_levels": [{"charges": "+3/+1", "above_valence_band_eV": 0.7, "below_conduction_band_eV": 0.72}, {"charges": "+1/0", "above_valence_band_eV": null, "below_conduction_band_eV": null}]}, "structure": {"cell": {"a": 4.043, "b": 11.41, "c": 12.851, "alpha": 108.5, "beta": 92.4, "gamma": 102.27}, "sites": [["In", "2i", 0.0411, 0.1721, 0.1185], ["In", "2i", 0.2369, 0.6769, 0.2775], ["In", "2i", 0.347, 0.6409, 0.6429], ["As", "2i", 0.1261, 0.0899, 0.7663], ["Se", "2i", 0.0459, 0.192, 0.3383], ["Se", "2i", 0.2651, 0.5461, 0.4054], ["Se", "2i", 0.2572, 0.9506, 0.0939], ["Se", "2i", 0.2898, 0.3358, 0.8579], ["Se", "2i", 0.2704, 0.9144, 0.3806], ["Se", "2i", 0.3694, 0.6657, 0.8599]], "relaxed_in": "r²SCAN+rVV10", "starting_structure": "a calculated one from the Alexandria database"}, "ground_state": {"method": "r²SCAN+rVV10", "program": "our DFT code", "energy_above_hull_meV_per_atom": 35, "magnetic_order": "none"}, "notes_on_the_results": {"notes": ["VASP then ran HSE06 on three of the defect's structures and on the perfect cell, with the atoms held. Those are the states that were stable in r²SCAN or might become so, and the hybrid hasn't tested any other charge. The valence-band top is the perfect cell's highest level, moved by r²SCAN's step from its k-point to the true top, and the gap of 1.4 eV is HSE06's by our DFT code.", "The study in r²SCAN has these doubts. No charge more negative than +1 was calculated. The defect may rearrange again to take more carriers, so which of those are stable isn't known. The hybrid ran only on its structures, so a level beside a charge of 0 isn't settled here either.", "As the Fermi level rises through the gap, the defect's charge seems to go from +3 to +1, then 0. (+3/+1) lies 0.70 eV above the valence-band top and 0.72 eV below the conduction-band bottom. It takes more than one electron at once (negative U), and there the charge +2 lies 0.38 eV higher. (+1/0) is shallow: no supercell had that charge, and a hydrogen-like model with a calculated band mass of 0.31 free-electron masses binds it by roughly 0.016 eV. No negative state was found to be stable in the gap.", "Counting from the valence-band top, the study from r²SCAN+rVV10's energies, in the same gap, has (+3/+1) at 0.64 eV; (+1/0) shallow, about 0.016 eV from the conduction-band bottom by a hydrogen-like model. Not all of that study's levels are settled.", "At a charge of +3, it has 4 Se at 2.55 to 2.65 Å. At a charge of +1, it has 6 Se at 2.94 to 3.21 Å.", "No run was made at a charge of 0, so a deeper state there isn't ruled out. No run was made at a negative charge, since the search stops where PBEsol shows no level of the defect's own for more electrons, so such a state isn't ruled out.", "The remaining notes are on the crystal's structure and ground state.", "The crystal's relaxation moved far from the starting structure.", "The crystal's strongest bonds, judged by their lengths, formed layers before its relaxation, and now form a three-dimensional network.", "At its size, the gap in r²SCAN+rVV10 is typically 20 to 40% too narrow, by our tests, and can be under half the real one."]}, "run_times": {"this_property": ["Our DFT code, r²SCAN single point, 2 runs (20 atoms): 23 s (20 k-points) and 40 s (90 k-points) on 4 vCPUs.", "Our DFT code, r²SCAN single point with band energies, 3 runs (20 atoms, 20 k-points): from 16 s (bands at 30 k-points) to 25 s (bands at 75 k-points) on 16 vCPUs, summing to 66 s.", "Our DFT code, r²SCAN single point with band energies, 2 runs (20 atoms): 33 s (48 k-points, bands at 4 k-points) and 1.9 min (20 k-points, bands at 61 k-points) on 4 vCPUs.", "Our DFT code, HSE06 single point with band energies (20 atoms, 24 k-points, bands at 6 k-points): 3.7 min on 32 vCPUs (AMD EPYC).", "Our DFT code, r²SCAN DFPT Γ-point phonons, permittivity and Born charges with their ground state (20 atoms, 32 k-points, further k-points of its own for the field's response): 5.3 min on 16 vCPUs (Intel Xeon).", "pydefect, finite-size charge corrections, 14 runs: 2 to 3 s each on 4 vCPUs, summing to 33 s.", "Its runs, timed or not, include those on the perfect crystal, and the semilocal search for the defect's structures."]}}